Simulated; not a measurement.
{"formula": "K2Mn2(P2O7)F2", "space_group": "Pbcn", "property": "orbital make-up of the electronic states", "method": {"name": "r²SCAN+U (U = 1.7 eV on Mn), with Löwdin's projections of the states", "program": "our DFT code", "known_error": "In our tests on eleven compounds of Cr to Ni, VASP's U, which acts on other orbitals than our DFT code's, gave the d states 1 to 9 points more of the valence edge, in one made the lowest empty state another band's, and moved the d states' centre up by up to 0.4 eV and the anion's p down by up to 0.6 in the five where those were compared, while another choice of orbitals often changes a share by 10 to 60% of itself."}, "notes": ["Our DFT code projects the states on free atoms' orbitals, made orthogonal by Löwdin's method, and our own script averages over energy, so counts and shares are approximate.", "A shell's centre is the mean energy of the middle 80% of its filled states, over all its element's atoms, and its marks are the means around their 10% and 90% points. Its count includes its share of the bonds, so a formally empty shell has one too.", "What a shell has below the lowest energy that is counted, as in the 2s bands of N, O and F, is left out, so its count can be short.", "Energies are from the valence-band top, and states are counted down to −12 eV, or −17 for K 3p. A shell may have gaps between its marks, so its centre is a mean and needn't be a level. Weight in a distant band can pull a mark far out, and the centre too.", "The U lowers the filled states of the shell that it acts on and raises the empty ones, so these figures depend on its size.", "The shares of the highest filled and the lowest empty state are means over any states that are degenerate with them. Those within 0.3 eV can differ, since a flatter band nearby can outweigh that state.", "The remaining notes are on the crystal's structure and ground state.", "In our tests on oxides of divalent Mn or Ni, the gap in r²SCAN with a U was mostly too narrow, by up to 1.8 eV.", "r²SCAN+U can choose the wrong magnetic order, or give one to a crystal that really has none."], "caution": "Some of these results are doubtful; see the notes after them.", "values": {"filled_shells": {"K 3p": {"electrons_per_atom": 6.0, "centre_eV": -12.64, "lower_mark_eV": -12.7, "upper_mark_eV": -12.6}, "Mn 3d": {"electrons_per_atom": 5.2, "centre_eV": -2.07, "lower_mark_eV": -5.1, "upper_mark_eV": -0.3}, "P 3p": {"electrons_per_atom": 1.1, "centre_eV": -6.49, "lower_mark_eV": -9.7, "upper_mark_eV": -3.6}, "O 2p": {"electrons_per_atom": 5.1, "centre_eV": -4.26, "lower_mark_eV": -7.7, "upper_mark_eV": -2.0}, "F 2p": {"electrons_per_atom": 5.7, "centre_eV": -4.47, "lower_mark_eV": -5.5, "upper_mark_eV": -2.8}}, "shares_within_0.3_eV_of_the_valence_band_top_percent": {"Mn 3d": 59, "O 2p": 24, "F 2p": 13, "P 3p": 1, "the rest": 3}, "shares_within_0.3_eV_of_the_conduction_band_bottom_percent": {"O 2p": 2, "Mn 3d": 2, "F 2p": 1, "the rest": 95}, "shares_of_the_highest_filled_state_percent": {"Mn 3d": 61, "F 2p": 21, "O 2p": 16, "the rest": 2}, "shares_of_the_lowest_empty_state_percent": {"Mn 3d": 2, "O 2p": 1, "the rest": 97}}, "structure": {"cell": {"a": 6.903, "b": 11.308, "c": 10.636}, "sites": [["K", "8d", -0.0022, 0.3257, 0.0632], ["Mn", "4a", 0, 0, 0], ["Mn", "4c", 0, 0.8339, 0.25], ["P", "8d", 0.2156, 0.4219, 0.7499], ["O", "4c", 0, 0.5184, 0.25], ["O", "8d", 0.1738, 0.014, 0.8272], ["O", "8d", 0.1996, 0.3024, 0.8144], ["O", "8d", 0.2224, 0.0871, 0.1137], ["F", "8d", 0.1221, 0.1551, 0.5721]], "relaxed_in": "r²SCAN+U (U = 1.7 eV on Mn)", "starting_structure": "a measured one from the Crystallography Open Database"}, "ground_state": {"method": "r²SCAN+U", "program": "our DFT code", "energy_above_hull_meV_per_atom": 0, "magnetic_order": "antiferromagnetic", "kind_of_order_is_decided_in_this_method": false}, "notes_on_the_results": {"notes": ["The highest energy at which K 3p holds most of the states is −12.51 eV, and the next band begins 1.25 eV above that.", "The rest of the states lies in shells that aren't named, such as most elements' outer s, or in no orbital, as between the atoms. At the conduction-band bottom it is so large that the named shells are a poor description. Most metals' empty p shells aren't projected on, so their neighbours' counts and shares take in part of that weight.", "The remaining notes are on the crystal's structure and ground state.", "The magnetic order is undecided, since the lowest states are too close to rank with confidence."]}, "run_times": {"this_property": ["Our DFT code, r²SCAN+U single point with density of states (60 atoms, 36 k-points, 240-point k-mesh for the density of states, spin-polarised): 9.2 min on 16 vCPUs (AMD EPYC)."]}}